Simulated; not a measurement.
{"formula": "Sr4Ca4Mn5Fe3O24", "space_group": "P1", "property": "orbital make-up of the electronic states", "method": {"name": "r²SCAN+U (U = 1.7 eV on Mn and 2.5 eV on Fe), with Löwdin's projections of the states", "program": "our DFT code", "known_error": "In our tests on eleven compounds of Cr to Ni, VASP's U, which acts on other orbitals than our DFT code's, gave the d states 1 to 9 points more of the valence edge, in one made the lowest empty state another band's, and moved the d states' centre up by up to 0.4 eV and the anion's p down by up to 0.6 in the five where those were compared, while another choice of orbitals often changes a share by 10 to 60% of itself."}, "notes": ["Our DFT code projects the states on free atoms' orbitals, made orthogonal by Löwdin's method, and our own script averages over energy, so counts and shares are approximate.", "A shell's centre is the mean energy of the middle 80% of its filled states, over all its element's atoms, and its marks are the means around their 10% and 90% points. Its count includes its share of the bonds, so a formally empty shell has one too.", "What a shell has below the lowest energy that is counted, as in the 2s bands of N, O and F, is left out, so its count can be short.", "Energies are from the Fermi level, and states are counted down to −12 eV. A shell may have gaps between its marks, so its centre is a mean and needn't be a level. Weight in a distant band can pull a mark far out, and the centre too.", "The U lowers the filled states of the shell that it acts on and raises the empty ones, so these figures depend on its size.", "Densities of states are of both spins, and are converged to about 5%, except beside narrow peaks and in dips. Those at the Fermi level are averaged over about 0.1 eV, so beside a steep edge they take in its tail.", "The rest of the states lies in shells that aren't named, such as most elements' outer s, or in no orbital, as between the atoms. Most metals' empty p shells aren't projected on, so their neighbours' counts and shares take in part of that weight.", "The empty d shells of Sr and Ca are projected on for the shares, and not for the counts.", "The d shells of Sr and Ca are wide enough to take in part of the neighbours' states, so their weight at the Fermi level can be too high.", "The remaining notes are on the crystal's structure and ground state.", "r²SCAN+U can choose the wrong magnetic order, or give one to a crystal that really has none."], "caution": "The crystal's structure or ground state is in some doubt; see the notes after the results.", "structure": {"cell": {"a": 7.559, "b": 7.567, "c": 7.591, "alpha": 89.98, "beta": 90.01, "gamma": 90.03}, "sites": [["Sr", "1a", 0, 0, 0], ["Sr", "1a", -0.0009, 0.5009, 0.4954], ["Sr", "1a", 0.5008, 0.5005, -0.0158], ["Sr", "1a", 0.5015, 0.5008, 0.4853], ["Ca", "1a", 0.5035, 0.9994, 0.4866], ["Ca", "1a", 0.5036, 0.9991, 0.9866], ["Ca", "1a", 0.9972, 0.5008, 0.9891], ["Ca", "1a", 1.0012, 0.9997, 0.5102], ["Mn", "1a", 0.251, 0.2479, 0.7436], ["Mn", "1a", 0.2511, 0.7524, 0.7435], ["Mn", "1a", 0.7514, 0.7527, 0.2424], ["Mn", "1a", 0.7504, 0.2481, 0.7435], ["Mn", "1a", 0.7505, 0.7525, 0.7434], ["Fe", "1a", 0.2505, 0.2478, 0.2423], ["Fe", "1a", 0.2503, 0.7524, 0.2421], ["Fe", "1a", 0.7514, 0.248, 0.2427], ["O", "1a", 0.0003, 0.7465, 0.7178], ["O", "1a", 0.0012, 0.2539, 0.7172], ["O", "1a", 0.0027, 0.2174, 0.2719], ["O", "1a", 0.2619, 0.5, 0.7211], ["O", "1a", 0.2279, 0.4999, 0.2603], ["O", "1a", 0.2766, 0.2203, 0.4962], ["O", "1a", 0.2744, 0.7786, 0.4952], ["O", "1a", 0.2204, 0.2768, 0.9904], ["O", "1a", 0.2217, 0.7253, 0.9913], ["O", "1a", 0.2823, 0.0005, 0.2132], ["O", "1a", 0.241, 0.0004, 0.7691], ["O", "1a", 0.4987, 0.2703, 0.2227], ["O", "1a", 0.5004, 0.2332, 0.771], ["O", "1a", 0.501, 0.7672, 0.7702], ["O", "1a", 0.5016, 0.7294, 0.2223], ["O", "1a", 0.7606, -0.0002, 0.7641], ["O", "1a", 0.7179, 0.9985, 0.2177], ["O", "1a", 0.7273, 0.2261, 0.4953], ["O", "1a", 0.7779, 0.2709, 0.9909], ["O", "1a", 0.7783, 0.7291, 0.9923], ["O", "1a", 0.7262, 0.7748, 0.494], ["O", "1a", 0.7747, 0.502, 0.2561], ["O", "1a", 0.7403, 0.5007, 0.7251], ["O", "1a", 0.9994, 0.7844, 0.2724]], "relaxed_in": "r²SCAN+U (U = 1.7 eV on Mn and 2.5 eV on Fe)", "starting_structure": "a calculated one from the Materials Project"}, "values": {"filled_shells": {"Mn 3d": {"electrons_per_atom": 4.8, "centre_eV": -4.28, "lower_mark_eV": -5.7, "upper_mark_eV": -1.3}, "Fe 3d": {"electrons_per_atom": 5.6, "centre_eV": -5.92, "lower_mark_eV": -7.2, "upper_mark_eV": -2.1}, "O 2p": {"electrons_per_atom": 5.1, "centre_eV": -2.61, "lower_mark_eV": -5.4, "upper_mark_eV": -0.7}}, "states_at_the_fermi_level_per_eV_per_atom": 0.072, "mean_states_per_eV_per_atom_in_ranges_from_the_fermi_level": {"−1.5 to 0 eV": 0.79, "−0.3 to 0 eV": 0.11, "0 to 0.3 eV": 0.082, "0 to 1.5 eV": 0.077}, "shares_at_the_fermi_level_percent": {"O 2p": 74, "Fe 3d": 15, "Mn 3d": 6, "the rest": 4}, "states_at_the_fermi_level_per_eV_per_atom_of_its_element": {"Sr 4d": 0.002, "Ca 3d": 0.003, "Mn 3d": 0.033, "Fe 3d": 0.15, "O 2p": 0.089}}, "ground_state": {"method": "r²SCAN+U", "program": "our DFT code", "energy_above_hull_meV_per_atom": 38, "magnetic_order": "ferrimagnetic", "kind_of_order_is_decided_in_this_method": false}, "notes_on_the_results": {"notes": ["Within 1.5 eV of the Fermi level the density of states, per eV and atom and averaged over about 0.1 eV, is highest (1.26) at −1.30 eV. It stays above half of that from −2.23 to −0.48 eV, which reaches beyond those 1.5 eV. Within 1.5 eV of the Fermi level it is lowest (0.029) at +0.75 eV.", "The remaining notes are on the crystal's structure and ground state.", "The magnetic order is undecided, since the lowest states are too close to rank with confidence.", "The electrons with a U may settle in several states, and this is the lowest that a search found in this cell.", "The crystal comes out as a metal with its U, which suits insulators: a U favours moments, and an order of charges or orbitals that would open a gap can be missed."]}, "run_times": {"this_property": ["Our DFT code, r²SCAN+U single point with density of states, 2 runs (40 atoms, 5×5×5 k-mesh, 9×9×9 k-mesh for the density of states, spin-polarised): 57 to 58 min each on 16 vCPUs (Intel Xeon).", "Of these, the runs added for the analysis of the shells (methods run: r²SCAN+U) used 15 vCPU-hours.", "Of these, the runs added for the analysis of the Fermi level (methods run: r²SCAN+U) used 15 vCPU-hours.", "A calculation may also rest on runs that weren't added for it."]}}